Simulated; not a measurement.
{"formula": "AuIn5Te8", "space_group": "C2", "property": "surface energy and band edges", "of": {"face": "(1 0 0)", "termination": "InTe2, with Te at 1.99 Å beneath it as cut"}, "method": {"name": "r²SCAN+rVV10 on a slab, with HSE06 for the band edges that are marked so", "program": "dft", "known_error": "In our tests on ten faces, ionisation energies were on average 0.4 eV off in HSE06 and 0.8 in r²SCAN, and up to 1.1 and 1.7 too low (MgO), and seven faces' affinities 0.3 and 0.4 eV off on average, and up to 0.9 and 1.2; the surface energy is untested."}, "notes": ["The cut isn't flat, but goes round some atoms.", "The cut breaks 7.3 In–Te (2.77 to 2.87 Å) and 1.8 Au–Te (2.74 Å) bonds per nm², for the two new faces together.", "The slab is bare and stoichiometric. A learned potential (PET-OMat) chose its cut and starting positions, from which r²SCAN+rVV10 relaxed it, with its middle held. A reconstruction may have been missed.", "The remaining notes are on the crystal's structure and ground state.", "The ground state's two gaps alone don't show whether spin–orbit coupling has inverted the bands.", "Without spin–orbit coupling, a narrow gap in r²SCAN+rVV10 of a compound of Sb, Te, Hg or Tl can be too wide as well as too narrow.", "With spin–orbit coupling a gap in r²SCAN+rVV10 is usually too narrow, unless the bands are inverted, so it needn't be nearer the real one than the gap without."], "caution": "Some of these results are doubtful; see the notes after them.", "structure": {"cell": {"a": 8.832, "b": 12.441, "c": 8.834, "beta": 90.15}, "sites": [["Au", "2a", 0, 0, 0], ["In", "2a", 0, 0.485, 0], ["In", "2b", 0, 0.0086, 0.5], ["In", "2b", 0, 0.4952, 0.5], ["In", "4c", 0.2367, 0.2466, 0.2431], ["Te", "4c", 0.0194, 0.6331, 0.2474], ["Te", "4c", 0.034, 0.1334, 0.7575], ["Te", "4c", 0.2396, 0.8619, 0.0261], ["Te", "4c", 0.2453, 0.8603, 0.4751]], "relaxed_in": "r²SCAN+rVV10", "starting_structure": "a guess, made by putting other elements into another crystal's structure, and relaxing or resizing it with learned potentials", "slab": {"atoms": 70, "thickness_A": 22.1, "surface_cell": {"a": 8.83, "b": 12.44, "gamma": 90.0}}}, "values": {"surface_energy_J_per_m2": 0.5, "ionisation_energy_eV": 4.69, "electron_affinity_eV": 4.32, "ionisation_energy_hse06_eV": 4.87, "electron_affinity_hse06_eV": 4.16, "gap_at_face_eV": 0.37, "tensile_surface_stress_averaged_over_directions_N_per_m": 0.4, "outer_atoms_move_out_from_slab_middle_A": {"Te": -0.03, "In": 0.65}}, "ground_state": {"method": "r²SCAN+rVV10", "program": "dft", "energy_above_hull_meV_per_atom": 0, "magnetic_order": "none"}, "notes_on_the_results": {"notes": ["Relaxing forms new Te–Te bonds of 2.76 Å.", "It moves In atoms by up to 1.8 Å, so the values are of a face that has rearranged, and may no longer end as it was cut.", "The values leave out spin–orbit coupling, which takes the crystal's gap from 0.37 to 0.24 eV, and can move both band edges. If it inverts the bands, the real face may have states that cross the gap.", "Another cut of this face gives 0.4 J/m²."]}, "run_times": {"this_property": ["The learned potential PET-OMat, first guess at the structure, which DFT may not use (14 atoms): 8 s on 4 vCPUs (Intel Xeon).", "The learned potential PET-OMat, screening and relaxations of candidate slabs, 4 runs (at most 128 atoms): from 1.7 min (1 face) to 8.8 min (16 faces) on 16 vCPUs, summing to 15 min.", "r²SCAN+rVV10 relaxation in a fixed cell, 9 runs (cell with vacuum): from 45 s (28 atoms, 9 k-points, 6 steps) to 8.3 min (84 atoms, 15 k-points, 10 steps) on 16 vCPUs, summing to 24 min.", "r²SCAN+rVV10 single point, 33 runs: from 7 s (14 atoms, 4×4×4 k-mesh) to 12 min (84 atoms, 32 k-points, cell with vacuum) on 16 vCPUs, summing to 77 min.", "r²SCAN+rVV10 single point with band energies, 3 runs (cell with vacuum): from 2.6 min (42 atoms, 16 k-points, bands at 20 k-points) to 6.5 min (70 atoms, 12 k-points, bands at 14 k-points) on 16 vCPUs, summing to 12 min.", "r²SCAN+rVV10 single point with band energies, 2 runs (14 atoms, 45 k-points, bands at 1 k-point): 20 to 21 s each on 4 vCPUs (AMD EPYC).", "HSE06 single point with band energies (14 atoms, 45 k-points, bands at 3 k-points): 93 s on 32 vCPUs (Intel Xeon).", "HSE06 single point, 4 runs (cell with vacuum): from 2.0 min (42 atoms, 4 k-points) to 11 min (56 atoms, 6 k-points) on 16 vCPUs, summing to 21 min.", "Together these used 40 vCPU-hours.", "These runs were for 8 cuts of its faces together."]}}